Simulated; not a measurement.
{"formula": "RbLiGaF6", "space_group": "Imma", "property": "relaxed structure and formation energy", "method": {"name": "r²SCAN", "program": "dft", "known_error": "On oxides and halides in our tests, it missed measured formation enthalpies by 0.07 eV per atom and volumes by 1% on average. Its competing phases and elements may have used any of our builds. Put on one zero, their energies agreed within 0.13 meV per atom in nine of ten, but about one magnetic run in fifty ended in another state."}, "notes": ["A learned potential took the relaxation's first steps, and DFT finished it. No distortion of lower symmetry was looked for, except any that an order of spins or orbitals brings, so the crystal may be unstable against one.", "The hull is built from a list of measured and predicted phases of these elements, in the same method. Most of those were relaxed by a learned potential and then loosely by DFT, which in a few left the potential's cell as it was.", "A label such as F1 counts that element's sites, in the structure's order.", "The formation energy is relative to bcc Rb, bcc Li, α-Ga and F₂ molecules.", "Our list of phases has no other structure of this formula, so none was compared.", "r²SCAN can give a metal moments that are too large, or that the real one lacks, and can choose the wrong order."], "caution": "Some of these results are doubtful; see the notes after them.", "structure": {"cell": {"a": 6.735, "b": 7.268, "c": 10.203}, "sites": [["Rb", "4e", 0, 0.25, 0.6348], ["Li", "4c", 0.25, 0.25, 0.25], ["Ga", "4a", 0, 0, 0], ["F", "4e", 0, 0.25, 0.3488], ["F", "4e", 0, 0.25, 0.9355], ["F", "16j", 0.1953, 0.0487, 0.1248]], "relaxed_in": "r²SCAN", "before_relaxation": {"source": "a calculated one from the Alexandria database", "space_group": "Imma", "cell": {"a": 6.889, "b": 7.378, "c": 10.444}, "sites": [["Rb", "4e", 0, 0.25, 0.6316], ["Li", "4c", 0.25, 0.25, 0.25], ["Ga", "4a", 0, 0, 0], ["F", "4e", 0, 0.25, 0.3585], ["F", "4e", 0, 0.25, 0.9353], ["F", "16j", 0.1924, 0.0486, 0.1248]]}}, "values": {"formation_energy_eV_per_atom": -2.638, "energy_above_hull_meV_per_atom": 97, "cohesive_energy_eV_per_atom": 3.8, "band_gap_eV": 0.0, "states_at_fermi_level_per_eV_per_atom": 0.18, "unenhanced_sommerfeld_coefficient_mJ_per_K2_per_mol_of_atoms": 0.41, "density_g_per_cm3": 3.67, "volume_Å3_per_atom": 13.87, "magnetic_order": "ferromagnetic", "kind_of_order_is_decided_in_this_method": false, "net_moment_μB_per_formula_unit": 1.0, "dimensions_of_bonding": 3, "is_polar": false, "nearest_neighbours_Å": {"Ga–F": 1.86, "Li–F": 1.96, "Rb–F": 2.92}, "neighbours": {"Rb": "12 F (6 at 2.92 to 3.07 and 6 at 3.44 to 3.53 Å) [6 more F at 3.64 to 3.66 Å]", "Li": "6 F (2 at 1.96 and 4 at 1.98 Å) [LiF₆ octahedron, angles 80 to 100°]", "Ga": "6 F (4 at 1.86 and 2 at 1.93 Å) [GaF₆ octahedron, angles 87 to 93°]", "F1": "2 Li at 1.96 Å (118° apart) and 1 Rb at 2.92 Å", "F2": "2 Ga at 1.93 Å (140° apart) and 3 Rb (1 at 3.07 and 2 at 3.44 Å)", "F3": "1 Ga at 1.86 Å, 1 Li at 1.98 Å and 1 Rb at 2.99 Å"}, "shortest_distances_of_other_pairs_Å": {"Li–Li": 3.37, "Li–Ga": 3.56, "Ga–Ga": 3.63}, "lowest_mixture_of_other_formulas": [{"formula": "Rb2LiGaF6", "space_group": "R-3m", "share_of_atoms": 0.37, "formation_energy_eV_per_atom": -3.097, "structure_is_from": "the Materials Project"}, {"formula": "Rb2LiGa3F12", "space_group": "P-1", "share_of_atoms": 0.333, "formation_energy_eV_per_atom": -3.027, "structure_is_by_analogy": true}, {"formula": "Li3GaF6", "space_group": "C2/c", "share_of_atoms": 0.185, "formation_energy_eV_per_atom": -3.096, "structure_is_from": "the Materials Project"}, {"formula": "F2", "space_group": "C2/c", "share_of_atoms": 0.111, "formation_energy_eV_per_atom": -0.048, "structure_is_from": "the Materials Project"}], "energy_above_that_mixture_meV_per_atom": 97}, "notes_on_the_results": {"notes": ["The states at the Fermi level are averaged over about 0.1 eV. Its bands overlap so little that this average may be what gives it most of them, so they and the Sommerfeld coefficient are only rough.", "Through its 6 F, Li shares corners with 2 Li (Li–F–Li 118°) and 4 Ga. Through its 6 F, Ga shares corners with 4 Li and 2 Ga (Ga–F–Ga 140°). That count leaves out Rb.", "The magnetic order is undecided, since the lowest states are too close to rank with confidence.", "It has no gap, as the valence and conduction bands overlap, by at least 0.09 eV. The crystal's carriers and moments are those of holes in its anions' p bands. A functional without exact exchange spreads such holes too far, and so can a hybrid on the same symmetric structure. A real crystal would probably trap them, on single anions or in bonds between two, and not be a magnetic metal."]}, "run_times": {"relaxation_and_ground_state": ["The learned potential PET-MAD, first guess at the structure, which DFT may not use (18 atoms): 15 s on 4 vCPUs (AMD EPYC).", "r²SCAN single point, 2 runs (18 atoms): 10 s (5×5×5 k-mesh, light settings) and 19 s (48 k-points, spin-polarised) on 4 vCPUs (Intel Xeon).", "r²SCAN single point, 12 runs (spin-polarised): from 9 s (18 atoms, 128 k-points, light settings) to 2.4 min (36 atoms, 192 k-points) on 16 vCPUs (Intel Xeon), summing to 6.5 min.", "r²SCAN relaxation (18 atoms, 144 k-points, spin-polarised, 6 steps): 32 s on 16 vCPUs (Intel Xeon).", "r²SCAN single point with band energies, 3 runs (18 atoms, 384 k-points, spin-polarised): from 19 s (bands at 23 k-points) to 24 s (bands at 18 k-points) on 16 vCPUs, summing to 67 s.", "Together these used 2.2 vCPU-hours."]}}